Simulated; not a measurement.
{"material": "amorphous Fe₆₁Co₁₉Zr₁₄B₆", "nominal_atomic_percent": {"B": 6.0, "Co": 19.0, "Fe": 61.0, "Zr": 14.0}, "how_its_cells_were_made": "The learned potential PET-OMat-S 1.0 cooled 4 melts of about 100 atoms (starting temperature 3100 to 3500 K) at 85 to 97 K/ps, with its pressure corrected to DFT's, to 45% of their starting temperature, and then to 300 K in a few ps. VASP, in r²SCAN at one k-point, with collinear spin from a ferromagnetic start, then relaxed each glass's atoms and volume at 0 K. So fast a quench leaves more disorder than a real glass has, and the composition may really crystallise or unmix.", "cell": "Number 3 of 4. One cell's values scatter about the glass's.", "atoms_in_the_cell": {"B": 6, "Co": 18, "Fe": 60, "Zr": 14}, "structure": {"method": "A learned potential's quench, relaxed in r²SCAN by VASP.", "cubic_cell_side_angstrom": 10.814, "positions_angstrom": {"B": [[0.21, 7.77, 9.59], [4.65, 3.0, 8.98], [2.17, 6.16, 7.2], [9.72, 5.93, 6.96], [2.87, 6.33, 5.59], [6.15, 10.19, 8.57]], "Co": [[2.87, 0.48, 1.17], [5.56, 1.37, 5.23], [1.6, 10.71, 3.04], [10.09, 0.1, 7.9], [6.81, 8.6, 5.2], [2.95, 2.33, 8.23], [10.8, 6.41, 3.37], [7.58, 4.67, 9.77], [0.59, 4.96, 1.58], [6.38, 6.12, 6.04], [2.42, 0.13, 7.52], [5.55, 3.51, 0.09], [0.51, 8.75, 3.02], [8.65, 1.75, 2.37], [1.28, 1.86, 4.53], [6.65, 2.82, 8.66], [3.64, 0.64, 3.68], [2.16, 7.21, 8.93]], "Fe": [[10.2, 8.0, 5.13], [5.12, 3.49, 6.75], [2.94, 4.66, 8.64], [10.16, 3.0, 0.84], [2.02, 7.68, 4.37], [0.78, 1.95, 7.16], [5.57, 8.44, 7.35], [3.23, 1.5, 5.92], [4.45, 7.11, 9.27], [6.07, 8.77, 10.16], [4.6, 7.71, 4.93], [5.11, 1.13, 7.72], [1.88, 6.99, 1.96], [4.2, 10.02, 5.86], [4.77, 10.14, 1.2], [0.82, 5.95, 10.3], [9.99, 3.91, 6.27], [4.29, 6.11, 7.11], [3.93, 7.91, 0.68], [8.79, 5.73, 2.46], [7.94, 9.04, 8.39], [5.63, 0.94, 10.13], [6.83, 6.79, 8.72], [8.85, 5.83, 4.95], [3.59, 2.21, 10.57], [1.23, 3.64, 10.11], [5.65, 10.12, 3.76], [4.08, 2.95, 4.22], [6.55, 6.26, 3.63], [10.3, 7.36, 1.03], [2.35, 5.15, 3.53], [2.81, 8.22, 6.8], [9.31, 6.53, 9.05], [7.83, 4.74, 7.28], [9.93, 10.77, 3.72], [7.59, 3.83, 1.77], [9.79, 9.36, 9.86], [3.38, 9.06, 2.94], [4.56, 5.19, 4.81], [9.95, 9.83, 1.44], [4.18, 6.63, 2.75], [8.22, 7.39, 6.71], [7.68, 2.03, 6.72], [6.72, 10.57, 6.56], [9.51, 0.85, 10.64], [0.54, 5.16, 8.05], [5.04, 4.36, 2.49], [9.37, 5.11, 0.22], [8.96, 9.88, 6.03], [7.63, 2.3, 10.81], [10.48, 8.02, 7.48], [0.63, 6.01, 5.62], [5.9, 8.3, 2.28], [7.83, 0.62, 8.87], [0.19, 1.1, 1.81], [1.18, 9.34, 8.57], [7.67, 0.61, 4.31], [8.22, 7.85, 0.08], [9.77, 1.5, 5.61], [5.41, 4.91, 8.92]], "Zr": [[8.47, 8.31, 3.19], [6.3, 6.17, 0.74], [10.3, 3.62, 3.61], [7.1, 3.62, 4.55], [2.24, 3.96, 6.06], [3.8, 9.86, 9.26], [1.14, 1.02, 9.9], [9.56, 3.01, 8.78], [7.46, 10.41, 1.04], [2.24, 2.75, 2.11], [3.33, 5.23, 0.4], [5.61, 1.78, 2.19], [1.53, 9.12, 0.49], [1.03, 10.13, 5.67]]}}, "density": {"method": "The volume that VASP's r²SCAN gave after the learned potential's quench.", "known_error": "Against 31 measured amorphous metals it was 3% high on average, and its root-mean-square error in a change was 9%.", "g_per_cm3": 7.56}}